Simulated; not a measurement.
{"subject": "A step of wet etching: the Hf–N bond of HfF₃–NHHf(OH)₃, attacked in water by F⁻, with 3 further water molecules", "context": "The cluster is a free molecule that stands for one site of the oxidised surface of a nitride of Hf, with no lattice to hold it. A metal starts with at most four neighbours here, fewer than it has in many solids, and so may react far more easily than its film. Its levels include its uptake of water, which is taken to be fast, so they aren't like for like with a nonmetal's. It can take up only the case's own few waters, which it shares with any second metal, so it may still have too few. The etchant is met in ammonium fluoride and buffered HF. Clusters and etchants are crossed systematically, so this needn't be a workable etch, and one step's rate isn't a film's etch rate.", "cluster_smiles": "[OH][Hf]([OH])([OH])[NH:2][Hf:1]([F])([F])[F]", "etchant_smiles": "[F-:3]", "numbered_atoms": "1 is the centre, 2 leaves it, and 3 or an atom like it attacks. Protons on N, O, S and halogens are free to move, so the names are of the starting forms.", "total_charge": -1, "method": {"search": "A learned potential (OrbMol-v2), with a correction for the solvent that we fitted to DFT, searched at random for the complexes, intermediates and saddles, with protons passing directly or by way of the other molecules. It kept only paths on which the named etchant breaks the named bond, though a water may bind the centre too, and which leave the cluster's other bonds whole. So an attack by another of the molecules, on another bond or on a capping group may be faster. It also left out structures with a further bridge to a metal, which can be much lower. Most of that search ran on a quicker network that we taught to copy the potential, which then refined the lowest. A second search tried more of the waters on each metal, and other ways of sharing them and their protons, at the minima and saddles of the likelier paths, and a third did so again at those that then seemed to decide the barrier. DFT converged those that seemed clearly lower, and ωB97M-V chose among them. B3LYP-D4 binds each of a metal's ligands about 10 kJ/mol more weakly than ωB97M-V. That, and its liking for H₃O⁺, were then allowed for in choosing those forms, the paths and the side wells. All structures are closed shells, so no path by way of radicals, or of the solid's own electrons and holes, was searched.", "structures_and_vibrations": "B3LYP-D4 in PySCF, in a C-PCM continuum of water with SMD's radii (but at least 2 Å for metals), then converged the lowest candidates, followed each saddle downhill to both its ends by relaxations in short steps, and gave the vibrations, by differences of its forces. Its basis is def2-SVP on H to F, and def2-TZVP on heavier atoms without the main groups' f functions, with diffuse functions on N, chalcogens and halogens. Every structure, vibration and energy here is from DFT or beyond. ", "energies": "Final energies are single points by PySCF, in the def2-TZVPD basis with density fitting, in SMD's continuum of water at 25 °C, with SMD18's radii for Br and I and at least 2 Å for each metal. Elements past Kr have def2's scalar-relativistic core potentials, and there is no other relativity, no spin–orbit coupling and no counterpoise correction. The second continuum is C-PCM, with 1.2 times the van der Waals radii (1.32 Å for H, and at least 2.4 Å for metals) and no surface tensions. The values in a vacuum are on the same structures. There most ions with two or more negative charges don't bind their last electrons, which only the basis holds in. CCSD(T) is a composite estimate of its basis limit in a vacuum, with ωB97M-V's solvation energy added: Hartree–Fock in quadruple zeta, MP2's correlation extrapolated from triple and quadruple zeta (both by PySCF), and Psi4's DLPNO-CCSD(T) less its local MP2 in triple zeta, with its normal cut-offs, but for a tight one on pairs and looser ones on triples. The bases are jun-cc-pV(n+d)Z for H, B to F and Al to Cl, cc-pwCVnZ for the d block, and aug-cc-pwCVnZ less its highest diffuse shell for the heavier p block, with core potentials from Cu on. The d block's outer cores and the heavier p block's d shells are correlated, and other cores are frozen. On 14 small reactions of ours, the local approximation was 0.014 eV (0.6% of their mean size) from canonical CCSD(T) on average, and at most 0.04 eV (3%), and bound every complex a little too weakly.", "charges_and_bond_orders": "Charges, Wiberg's bond orders (both in intrinsic atomic orbitals) and frontier levels are ωB97M-V's in SMD. Atoms are numbered by their lines in that point's own structure, and angles are in degrees.", "free_energies": "A free energy adds to each method's energy the zero-point and thermal terms of a rigid rotor and harmonic oscillator, with Grimme's free-rotor entropy for soft modes, at 1 mol/L. Each state is the lowest arrangement that was found for it, with no symmetry number or entropy of conformers, so values are for one bond. Changes of conformer and of hydrogen bonds, the moves of protons away from an intermediate's centre or within the reactants' and products' complexes, and a metal's uptake of water are all taken to be fast.", "barriers_and_rates": "The barrier is the largest rise in free energy along the path, from the separate reactants, their complex, or any intermediate that is reached before that rise's top. B3LYP-D4, with estimated thermal terms, judges which minima off the path are so reached. But where such a minimum seemed deep enough to raise the barrier, and its way in lay within about 30 kJ/mol of that top, ωB97M-V at 25 °C settles it for all methods. Every method's barrier is along the path that is lowest by ωB97M-V, which needn't be its own lowest. Rates are Eyring's, with no tunnelling or recrossing. The continuum is that of pure water at 25 °C at every temperature, which is a rough stand-in for a hot or concentrated bath, and its own entropy is counted in the energy. Bringing molecules together costs a gas's entropy here, so a barrier from the separate reactants probably grows too fast with temperature, by roughly 15 kJ/mol in 100 K, and these rates give no reliable activation energy."}, "known_errors": "These calculations missed their check against measurements, in every method. On 31 measured rates of molecules in water, ωB97M-V's barriers are 13 kJ/mol (17%) off on average, which is over a hundredfold in rate. It orders 49 of 53 clearly different pairs of molecules' rates rightly, but its differences are about as far off as the measured ones are large. Against 19 etch rates of Si, Ge and their compounds, each taken as one site's barrier, it's 27 kJ/mol (30%) off, and orders only 16 of 21 clear pairs rightly, so it doesn't predict selectivities. Its 22 activation energies are 30 kJ/mol (51%) too low on average. No molecule tested an oxidation, fluoride's attack on Si, or any bond of Si or Ge but Si–O, and nothing tested HfO₂, ZrO₂, a low-k film or any III–V compound but AlN. For metals, ωB97M-V's barriers are 15 kJ/mol (29%) too low on average for eight exchanges on dissolved Al and Ga. Against nine etch rates of metals' oxides they are 44 (54%) too low, and order only 8 of 14 clear pairs rightly. In our own tests, three new searches in place of the one, with an earlier and less thorough way of following them up, moved 102 barriers by 4 kJ/mol (6%) on average, 13 of them by over 10, and by at most 26. Converging and vibrating the structures again in a triple-zeta basis on every atom moved 21 smaller cases' barriers by 1.2 kJ/mol (1.4%) on average, and by at most 4. The forces leave out the grid's response. Adding it, on a finer grid, moved 34 structures' free energies by 0.3 kJ/mol on average (0.4% of a typical barrier), and by at most 3.", "separate_reactants": {"about": "The zero of every level is the cluster alone at 1 mol/L, and the etchant together with its waters at 1 mol/L, each in the continuum. Its metal has taken up no more water there, so the other levels include any that it then binds.", "cluster": {"centre": "Hf6", "centre's_charge": 1.99, "centre's_neighbours": [{"atoms": "Hf6–N5", "group": "NH(Hf), which leaves", "length_ang": 2.016, "bond_order": 1.01, "charge": -1.08, "hydrogen_bonds_accepted": 0}, {"atoms": "Hf6–F7", "group": "F", "length_ang": 1.961, "bond_order": 0.72, "charge": -0.56, "hydrogen_bonds_accepted": 0, "angle_from_the_leaving_atom": 107}, {"atoms": "Hf6–F8", "group": "F", "length_ang": 1.953, "bond_order": 0.76, "charge": -0.55, "hydrogen_bonds_accepted": 0, "angle_from_the_leaving_atom": 108}, {"atoms": "Hf6–F9", "group": "F", "length_ang": 1.96, "bond_order": 0.73, "charge": -0.56, "hydrogen_bonds_accepted": 0, "angle_from_the_leaving_atom": 108}], "highest_filled_eV": -9.815, "lowest_empty_eV": 0.48, "imaginary_modes_counted_as_real_per_cm": ["20i"]}, "etchant_with_its_waters": {"molecules": "F⁻ + 3 H₂O", "highest_filled_eV": -11.043, "imaginary_modes_counted_as_real_per_cm": ["44i"]}}, "mechanism": "binding first: the metal takes a new group, beside its waters or in place of one, and the bond breaks afterwards", "lowest_path_found": [{"point": "the reactants' complex", "molecules": "Hf₂H₁₀NO₆F₃ + F⁻", "free_energy_at_25_C_kJ_per_mol": {"ωB97M-V": -165.7, "PBE0-D3(BJ)": -141.6, "r²SCAN-D4": -162.8, "LC-ωPBE-D3(BJ)": -162.6, "ωB97M-V in C-PCM": -217.3}, "energy_without_thermal_terms_by_ωB97M-V_kJ_per_mol": -264.1, "centre": "Hf6", "centre's_charge": 1.81, "centre's_neighbours": [{"atoms": "Hf6–N5", "group": "NH₂(Hf), which leaves", "length_ang": 2.332, "bond_order": 0.4, "charge": -0.98, "hydrogen_bonds_accepted": 0}, {"atoms": "Hf6–F7", "group": "F", "length_ang": 2.014, "bond_order": 0.65, "charge": -0.6, "hydrogen_bonds_accepted": 0, "angle_from_the_leaving_atom": 174}, {"atoms": "Hf6–F8", "group": "F", "length_ang": 2.025, "bond_order": 0.6, "charge": -0.62, "hydrogen_bonds_accepted": 0, "angle_from_the_leaving_atom": 83}, {"atoms": "Hf6–F9", "group": "F", "length_ang": 1.996, "bond_order": 0.68, "charge": -0.59, "hydrogen_bonds_accepted": 0, "angle_from_the_leaving_atom": 87}, {"atoms": "Hf6–O11", "group": "OH₂", "length_ang": 2.258, "bond_order": 0.37, "charge": -0.74, "hydrogen_bonds_accepted": 0, "angle_from_the_leaving_atom": 90}, {"atoms": "Hf6–O12", "group": "OH", "length_ang": 2.02, "bond_order": 0.8, "charge": -0.92, "hydrogen_bonds_accepted": 0, "angle_from_the_leaving_atom": 89}]}, {"point": "saddle 1", "what": "Between the two ends of its descents, Hf6–F10 forms.", "unstable_mode_per_cm": "106i", "that_mode_mostly_changes": ["Hf6–F10"], "free_energy_at_25_C_kJ_per_mol": {"ωB97M-V": -151.3, "PBE0-D3(BJ)": -124.6, "r²SCAN-D4": -148.0, "LC-ωPBE-D3(BJ)": -146.9, "ωB97M-V in C-PCM": -202.6}, "energy_without_thermal_terms_by_ωB97M-V_kJ_per_mol": -244.8, "centre": "Hf6", "centre's_charge": 1.87, "centre's_neighbours": [{"atoms": "Hf6–N5", "group": "NH₂(Hf), which leaves", "length_ang": 2.245, "bond_order": 0.5, "charge": -1.0, "hydrogen_bonds_accepted": 0}, {"atoms": "Hf6–F7", "group": "F", "length_ang": 2.011, "bond_order": 0.62, "charge": -0.59, "hydrogen_bonds_accepted": 1, "angle_from_the_leaving_atom": 84}, {"atoms": "Hf6–F8", "group": "F", "length_ang": 2.005, "bond_order": 0.66, "charge": -0.59, "hydrogen_bonds_accepted": 0, "angle_from_the_leaving_atom": 156}, {"atoms": "Hf6–F9", "group": "F", "length_ang": 2.006, "bond_order": 0.63, "charge": -0.59, "hydrogen_bonds_accepted": 1, "angle_from_the_leaving_atom": 84}, {"atoms": "Hf6–F10", "group": "F", "length_ang": 3.217, "bond_order": 0.07, "charge": -0.7, "hydrogen_bonds_accepted": 2, "angle_from_the_leaving_atom": 87}, {"atoms": "Hf6–O12", "group": "OH", "length_ang": 1.966, "bond_order": 0.94, "charge": -0.83, "hydrogen_bonds_accepted": 0, "angle_from_the_leaving_atom": 101}]}, {"point": "intermediate 1", "what": "an intermediate with the bond whole, and a new group other than water on the metal", "molecules": "Hf₂H₁₀NO₆F₄⁻", "free_energy_at_25_C_kJ_per_mol": {"ωB97M-V": -240.2, "PBE0-D3(BJ)": -206.1, "r²SCAN-D4": -229.7, "LC-ωPBE-D3(BJ)": -235.3, "ωB97M-V in C-PCM": -309.5}, "energy_without_thermal_terms_by_ωB97M-V_kJ_per_mol": -326.2, "centre": "Hf6", "centre's_charge": 1.83, "centre's_neighbours": [{"atoms": "Hf6–N5", "group": "NH₂(Hf), which leaves", "length_ang": 2.302, "bond_order": 0.44, "charge": -1.01, "hydrogen_bonds_accepted": 0}, {"atoms": "Hf6–F7", "group": "F", "length_ang": 2.027, "bond_order": 0.61, "charge": -0.62, "hydrogen_bonds_accepted": 0, "angle_from_the_leaving_atom": 87}, {"atoms": "Hf6–F8", "group": "F", "length_ang": 2.021, "bond_order": 0.64, "charge": -0.6, "hydrogen_bonds_accepted": 0, "angle_from_the_leaving_atom": 177}, {"atoms": "Hf6–F9", "group": "F", "length_ang": 2.008, "bond_order": 0.64, "charge": -0.61, "hydrogen_bonds_accepted": 0, "angle_from_the_leaving_atom": 90}, {"atoms": "Hf6–F10", "group": "F", "length_ang": 2.058, "bond_order": 0.53, "charge": -0.59, "hydrogen_bonds_accepted": 1, "angle_from_the_leaving_atom": 86}, {"atoms": "Hf6–O12", "group": "OH", "length_ang": 2.091, "bond_order": 0.61, "charge": -0.87, "hydrogen_bonds_accepted": 1, "angle_from_the_leaving_atom": 88}], "imaginary_modes_counted_as_real_per_cm": ["21i"]}, {"point": "saddle 2", "what": "Between the two ends of its descents, Hf6–N5 breaks.", "unstable_mode_per_cm": "72i", "that_mode_mostly_changes": ["N5–Hf6"], "free_energy_at_25_C_kJ_per_mol": {"ωB97M-V": -143.2, "PBE0-D3(BJ)": -114.6, "r²SCAN-D4": -142.1, "LC-ωPBE-D3(BJ)": -133.1, "ωB97M-V in C-PCM": -194.5}, "energy_without_thermal_terms_by_ωB97M-V_kJ_per_mol": -243.4, "centre": "Hf6", "centre's_charge": 1.85, "centre's_neighbours": [{"atoms": "Hf6–N5", "group": "NH₂(Hf), which leaves", "length_ang": 3.446, "bond_order": 0.07, "charge": -1.0, "hydrogen_bonds_accepted": 0}, {"atoms": "Hf6–F7", "group": "F", "length_ang": 2.031, "bond_order": 0.6, "charge": -0.62, "hydrogen_bonds_accepted": 0, "angle_from_the_leaving_atom": 133}, {"atoms": "Hf6–F8", "group": "F", "length_ang": 2.039, "bond_order": 0.56, "charge": -0.61, "hydrogen_bonds_accepted": 1, "angle_from_the_leaving_atom": 99}, {"atoms": "Hf6–F9", "group": "F", "length_ang": 2.006, "bond_order": 0.63, "charge": -0.61, "hydrogen_bonds_accepted": 0, "angle_from_the_leaving_atom": 70}, {"atoms": "Hf6–F10", "group": "F", "length_ang": 1.998, "bond_order": 0.67, "charge": -0.59, "hydrogen_bonds_accepted": 0, "angle_from_the_leaving_atom": 141}, {"atoms": "Hf6–O11", "group": "OH₂", "length_ang": 2.316, "bond_order": 0.33, "charge": -0.72, "hydrogen_bonds_accepted": 0, "angle_from_the_leaving_atom": 60}, {"atoms": "Hf6–O12", "group": "OH", "length_ang": 2.109, "bond_order": 0.6, "charge": -0.87, "hydrogen_bonds_accepted": 1, "angle_from_the_leaving_atom": 62}]}, {"point": "the products' complex", "molecules": "HfH₃O₂F₄⁻ + HfH₇NO₄", "free_energy_at_25_C_kJ_per_mol": {"ωB97M-V": -259.8, "PBE0-D3(BJ)": -233.7, "r²SCAN-D4": -256.2, "LC-ωPBE-D3(BJ)": -255.9, "ωB97M-V in C-PCM": -314.1}, "energy_without_thermal_terms_by_ωB97M-V_kJ_per_mol": -348.9, "centre": "Hf6", "centre's_charge": 1.82, "centre's_neighbours": [{"atoms": "Hf6–N5", "group": "NH₃(Hf), which leaves", "length_ang": 4.58, "bond_order": 0, "charge": -0.81, "hydrogen_bonds_accepted": 0}, {"atoms": "Hf6–F7", "group": "F", "length_ang": 2.043, "bond_order": 0.56, "charge": -0.6, "hydrogen_bonds_accepted": 1}, {"atoms": "Hf6–F8", "group": "F", "length_ang": 2.016, "bond_order": 0.61, "charge": -0.62, "hydrogen_bonds_accepted": 0}, {"atoms": "Hf6–F9", "group": "F", "length_ang": 2.016, "bond_order": 0.62, "charge": -0.62, "hydrogen_bonds_accepted": 0}, {"atoms": "Hf6–F10", "group": "F", "length_ang": 2.029, "bond_order": 0.58, "charge": -0.61, "hydrogen_bonds_accepted": 1}, {"atoms": "Hf6–O11", "group": "OH₂", "length_ang": 2.284, "bond_order": 0.34, "charge": -0.72, "hydrogen_bonds_accepted": 0}, {"atoms": "Hf6–O12", "group": "OH", "length_ang": 2.016, "bond_order": 0.82, "charge": -0.89, "hydrogen_bonds_accepted": 0}]}], "barrier": {"at_25_C_kJ_per_mol": {"ωB97M-V": 97.0, "PBE0-D3(BJ)": 91.5, "r²SCAN-D4": 87.6, "LC-ωPBE-D3(BJ)": 102.2, "ωB97M-V in C-PCM": 114.9}, "range_over_the_methods_kJ_per_mol": 27.3, "that_range_as_percent_of_ωB97M-V's_barrier": 28, "by_ωB97M-V_it_runs": "from intermediate 1 to saddle 2", "its_parts_by_ωB97M-V_kJ_per_mol": {"energy_in_a_vacuum": 86.0, "the_continuum": -3.2, "zero_point_energy": 5.5, "thermal_enthalpy": -6.6, "minus_T_times_entropy": 15.2}, "the_same_rise_by_the_structures'_B3LYP-D4_kJ_per_mol": 86.2}, "rates": [{"celsius": 25, "barrier_by_ωB97M-V_kJ_per_mol": 97.0, "log10_of_the_rate_per_second_with_1_mol_per_L_of_etchant": {"ωB97M-V": -4.2, "PBE0-D3(BJ)": -3.2, "r²SCAN-D4": -2.5, "LC-ωPBE-D3(BJ)": -5.1, "ωB97M-V in C-PCM": -7.3}}, {"celsius": 80, "barrier_by_ωB97M-V_kJ_per_mol": 99.3, "log10_of_the_rate_per_second_with_1_mol_per_L_of_etchant": {"ωB97M-V": -1.8, "PBE0-D3(BJ)": -1.0, "r²SCAN-D4": -0.4, "LC-ωPBE-D3(BJ)": -2.6, "ωB97M-V in C-PCM": -4.5}}], "net_reaction": {"about": "That bond's reaction with the neutral reagent, between separate molecules in the continuum with no explicit water, each at 1 mol/L but for water, which is pure. Against eight measured equilibria, ωB97M-V's net reactions are 28 kJ/mol (109%) too favourable for the four in which HF replaces a borate's OH, and 6 (47%) off on average for the rest. Against the NBS tables (Wagman et al., J. Phys. Chem. Ref. Data 11, Suppl. 2, 1982), ωB97M-V in SMD hydrates a lone HF 14 kJ/mol (43%) too weakly, and a water 4 kJ/mol (16%) too strongly, which by itself makes the side with HF too high.", "smiles": "F + [OH][Hf]([OH])([OH])[NH][Hf]([F])([F])[F] >> [F][Hf]([F])([F])[F] + [NH2][Hf]([OH])([OH])[OH]", "free_energy_at_25_C_kJ_per_mol": {"ωB97M-V": -99.7, "PBE0-D3(BJ)": -94.6, "r²SCAN-D4": -101.2, "LC-ωPBE-D3(BJ)": -103.4, "CCSD(T)": -96.3, "ωB97M-V in C-PCM": -91.0}, "energy_without_thermal_terms_by_ωB97M-V_kJ_per_mol": -88.9}, "starts_in_the_search": 11820, "series": ["MF₃–NHM(OH)₃, in which what changes is the element M", "HfF₃–NHHf(OH)₃ with each etchant"], "structures_ang": {"the separate cluster": ["O 0.886 1.630 2.138", "Hf 0.074 0.050 1.242", "O 1.370 -1.406 0.851", "O -1.436 -0.748 2.262", "N -0.527 0.659 -0.649", "Hf -0.089 -0.251 -2.394", "F 1.864 -0.244 -2.573", "F -0.951 0.763 -3.823", "F -0.723 -2.101 -2.276", "H 0.662 1.990 3.008", "H 2.325 -1.301 0.741", "H -2.381 -0.569 2.154", "H -1.074 1.528 -0.682"], "the reactants' complex": ["O -2.159 2.238 1.676", "Hf -1.088 0.597 1.205", "O -2.308 -0.755 1.903", "O 0.578 0.080 2.257", "N -1.128 -0.244 -0.827", "Hf 0.615 -1.634 -1.513", "F 2.026 -2.990 -1.988", "F 0.007 -2.765 0.053", "F -0.630 -2.353 -2.899", "F 2.452 1.604 -0.727", "O 1.955 -0.754 0.077", "O 1.353 -0.098 -2.600", "O 0.264 2.129 0.282", "H -3.026 2.160 2.099", "H -2.921 -1.440 2.181", "H 0.505 -0.528 3.007", "H -1.182 0.499 -1.531", "H 1.548 -0.602 0.971", "H 2.279 0.160 -0.203", "H 1.790 0.657 -2.159", "H -0.130 2.890 -0.170", "H 1.184 1.945 -0.153", "H -1.984 -0.796 -0.941"], "saddle 1": ["O 2.823 1.275 -0.578", "Hf 1.708 -0.040 0.458", "O 2.638 -1.726 -0.116", "O 2.527 0.155 2.300", "N 0.124 -0.316 -1.197", "Hf -2.087 0.019 -1.005", "F -1.580 1.964 -1.046", "F -3.804 0.459 -0.068", "F -2.063 -1.788 -0.134", "F -1.550 0.645 2.104", "O 0.357 1.755 0.952", "O -2.661 -0.284 -2.861", "O 0.072 -1.176 1.620", "H 2.710 2.235 -0.570", "H 2.553 -2.185 -0.962", "H 2.184 -0.185 3.137", "H 0.250 -1.276 -1.535", "H -0.440 1.423 1.500", "H -0.067 2.150 0.167", "H -3.074 -1.091 -3.202", "H -0.447 -1.790 1.068", "H -0.629 -0.502 1.935", "H 0.457 0.276 -1.967"], "intermediate 1": ["O 1.869 -1.792 2.066", "Hf 1.329 -0.087 1.099", "O 3.055 0.455 0.223", "O -0.782 -0.642 1.844", "N 0.009 1.274 -0.180", "Hf -1.817 0.927 -1.537", "F -2.684 2.502 -0.600", "F -3.490 0.620 -2.629", "F -1.010 2.147 -2.914", "F -2.518 -0.313 -0.051", "O 0.884 -1.506 -0.609", "O -0.819 -0.725 -2.340", "O 1.506 1.218 2.620", "H 1.472 -2.669 1.983", "H 3.502 0.007 -0.508", "H -0.868 -1.506 2.275", "H -0.276 2.008 0.479", "H 0.210 -1.254 -1.339", "H 0.781 -2.451 -0.422", "H -0.447 -0.720 -3.233", "H 0.914 1.336 3.374", "H -1.517 -0.574 1.180", "H 0.696 1.744 -0.782"], "saddle 2": ["O -0.404 3.027 2.378", "Hf -0.282 1.587 0.991", "O -2.097 1.572 0.007", "O 0.665 2.195 -0.679", "N -0.750 -0.391 1.505", "Hf 0.424 -1.705 -1.456", "F -0.498 -2.314 -3.160", "F 0.987 0.021 -2.385", "F -0.469 -3.140 -0.377", "F 1.900 -2.844 -2.174", "O -1.637 -0.650 -1.409", "O 1.837 -1.284 0.052", "O 1.706 0.704 1.635", "H -0.691 2.914 3.295", "H -2.909 1.417 0.512", "H 0.862 1.532 -1.369", "H -1.664 -0.822 1.379", "H -2.028 -0.567 -2.293", "H -1.862 0.194 -0.909", "H 2.748 -1.577 -0.094", "H 1.846 -0.119 1.020", "H 2.471 1.284 1.503", "H -0.157 -1.034 2.026"], "the products' complex": ["O -1.005 2.834 2.595", "Hf 0.134 1.575 1.499", "O 1.943 2.184 2.181", "O 0.592 1.880 -0.478", "N -1.991 1.049 0.556", "Hf 0.294 -2.320 -1.544", "F 0.462 -2.380 0.492", "F 2.170 -3.037 -1.719", "F 0.162 -2.125 -3.546", "F -1.275 -1.053 -1.329", "O 1.452 -0.352 -1.516", "O -0.705 -4.071 -1.518", "O 0.184 -0.280 2.212", "H -0.584 3.381 3.273", "H 2.385 3.018 1.971", "H -0.026 2.288 -1.102", "H -2.425 1.832 0.060", "H -1.044 -4.545 -2.290", "H 1.119 0.522 -1.128", "H -2.672 0.733 1.252", "H 2.417 -0.361 -1.421", "H 0.288 -1.061 1.628", "H -1.877 0.287 -0.128"]}, "run_times": ["search by a learned potential (OrbMol-v2) plus a model of solvation, 8 runs (10 to 23 atoms): 53 to 956 s each on 16 vCPUs (AMD EPYC, Intel Xeon).", "convergence of saddles, with the descents to their ends, by B3LYP-D4 in C-PCM water, in PySCF, 3 runs (23 atoms): 931 to 1,157 s each on 8 vCPUs (AMD EPYC, Intel Xeon).", "relaxation of the lowest candidates by B3LYP-D4 in C-PCM water, in PySCF, 4 runs (13 to 23 atoms): 406 to 671 s each on 8 vCPUs (AMD EPYC).", "vibrations by B3LYP-D4 in C-PCM water, in PySCF, 6 runs (13 to 23 atoms): 249 to 1,719 s each on 16 vCPUs (AMD EPYC, Intel Xeon).", "def2-TZVPD single points in PySCF, in four functionals in SMD water, and in ωB97M-V also in C-PCM and a vacuum, 6 runs (23 atoms): 602 to 757 s each on 8 vCPUs (AMD EPYC, Intel Xeon).", "relaxation of the lowest candidates by B3LYP-D4 in C-PCM water, in PySCF, 5 runs (2 to 10 atoms): 12 to 279 s each on 4 vCPUs (AMD EPYC, Intel Xeon).", "vibrations by B3LYP-D4 in C-PCM water, in PySCF, 5 runs (2 to 10 atoms): 7 to 259 s each on 4 vCPUs (AMD EPYC, Intel Xeon).", "search by a learned potential (OrbMol-v2) plus a model of solvation, 3 runs (2 to 10 atoms): 11 to 248 s each on 4 vCPUs (AMD EPYC).", "def2-TZVPD single points in PySCF, in four functionals in SMD water, and in ωB97M-V also in C-PCM and a vacuum, 6 runs (2 to 13 atoms): 11 to 465 s each on 4 vCPUs (AMD EPYC, Intel Xeon)."]}